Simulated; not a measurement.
{"formula": "Cs4ZnH6", "space_group": "Cm", "property": "band gap", "method": {"name": "HSE06, without phonons or spin–orbit coupling, but for the values that name the coupling", "program": "dft", "known_error": "In our tests on 150 semiconductors to which it gave 1 to 4 eV, HSE06 missed the measured gap by 0.3 eV on average, and was up to about 1 eV too narrow in ionic ones."}, "notes": ["HSE06's band edges were sought on its k-mesh, at points where the ground state's bands lie at or near their edges, and where its own levels pointed to a narrower gap. So a place that symmetry doesn't fix is usually taken from those bands, and is only rough.", "Coordinates of k are in the reciprocal axes of the conventional cell."], "structure": {"cell": {"a": 12.31, "b": 6.064, "c": 8.736, "beta": 120.96}, "sites": [["Cs", "2a", 0, 0, 0], ["Cs", "2a", 0.2243, 0, 0.7752], ["Cs", "2a", 0.422, 0, 0.4827], ["Cs", "2a", 0.6805, 0, 0.3572], ["Zn", "2a", 0.6904, 0, 0.9768], ["H", "2a", 0.1596, 0, 0.4003], ["H", "2a", 0.54, 0, 0.9263], ["H", "2a", 0.6992, 0, 0.7934], ["H", "2a", 0.9418, 0, 0.6197], ["H", "4b", 0.26, 0.2772, 0.0962]], "relaxed_in": "r²SCAN+rVV10", "starting_structure": "a calculated one from the Alexandria database"}, "values": {"band_gap_eV": 3.83, "gap_type": "indirect", "valence_top_at": "near k = (0, 0.5, 0)", "conduction_bottom_at": "near k = (0.65, 0.37, −0.37)", "least_direct_gap_eV": 3.91, "least_direct_gap_at": "near k = (0, 0.5, 0)", "band_gap_with_spin_orbit_eV": 3.82}, "ground_state": {"method": "r²SCAN+rVV10", "program": "dft", "energy_above_hull_meV_per_atom": 57, "band_gap_eV": 3.17, "magnetic_order": "none"}, "notes_on_the_results": {"notes": ["The gap with spin–orbit coupling is HSE06's, less the 0.01 eV that the coupling takes from the gap in r²SCAN on this structure."]}, "run_times": {"this_property": ["HSE06 single point with band energies (11 atoms, 3×3×3 k-mesh, bands at 9 k-points): 24 s on 16 vCPUs (Intel Xeon).", "r²SCAN single point, 2 runs (11 atoms): 12 s (45 k-points) and 22 s (144 k-points) on 4 vCPUs (Intel Xeon).", "r²SCAN single point with band energies (11 atoms, 45 k-points, bands at 79 k-points): 7 s on 16 vCPUs (Intel Xeon).", "r²SCAN single point with band energies, 2 runs (11 atoms, 45 k-points): 17 s (bands at 15 k-points) and 23 s (bands at 39 k-points) on 4 vCPUs (Intel Xeon).", "r²SCAN+SOC single point with band energies (11 atoms, 45 k-points, with a search for the band edges over many further k-points): 38 s on 16 vCPUs (Intel Xeon).", "Together these used 23 vCPU-minutes.", "Of these, the runs added for a study of the band edges with spin–orbit coupling (methods run: r²SCAN, r²SCAN+SOC) used 17 vCPU-minutes.", "A calculation may also rest on runs that weren't added for it."]}}